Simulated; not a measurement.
{"material": "amorphous SiO₂/largely crystalline HfO₂ with an oxide layer of 50% Ge and 50% Ra", "family": "dipole layers between amorphous silica and largely crystalline hafnia", "design": {"dopant": "Ra", "codopant": "Ge", "share": 50}, "added_cations_1e14_per_cm2": {"Ge": 3.63, "Ra": 3.63}, "method": "Learned potentials made this structure. NEP89 quenched the two films, and PET-MAD relaxed them, and then, with every mass set to 25 u, melted the middle of the stack at 5000 K, held it at 3200 K for 4.5 ps, cooled it to 1400 K in 9 ps and then to 100 K, and relaxed it. r²SCAN at 500 eV (PAW, Γ point, dipole correction) then relaxed it for up to 12 steps, towards 0.12 eV/Å. Atoms tagged 0 stayed where the potentials put them, and those tagged 2 moved as one body. The undoped stacks' and crystalline oxides' values were calculated beforehand in the DFT code, with the same PAW files. A threshold shift is the vacuum step of a blank, which is the same stack with a layer of HfO₂, less this stack's.", "check_against_measurements": "This method missed its check: for six elements, differences between mean shifts were 0.32 V off, where 0.25 was allowed and predicting no change gives 0.44. That supports a large change's direction, and not its size. The other quantities are unchecked. No measured shift was compared for Ge. No measured shift was compared for Ra.", "limits": "There is no silicon channel, gate metal or fixed charge, and the layer was put at the interface by hand. The potentials have no explicit long-range electrostatics. PET-MAD's energies favour large dipoles more than r²SCAN's do, so it probably exaggerates differences between layers. The slab's free faces can set its gap. The melt's height is fixed by an assumed volume for each oxide, which the added thickness mostly repeats.", "note": "This is one small glass. Its step scatters from glass to glass by 0.6 to 1.2 V, depending on the layer, so only the mean of many is a prediction. A state's shares are as the DFT code divides it among the atoms, and another division would give other shares.", "zero_of_the_shifts": "The blank only adds HfO₂ to HfO₂, which should shift nothing, yet its vacuum step lies 0.26 ± 0.05 V from that of the stack with no layer, for an unknown cause. So the zero of these shifts is unsure by about that much, and those from the blank were mostly more negative than the measured ones.", "threshold_shift_of_all_cells_V": {"mean": -0.895, "standard_error": 0.082, "cells": 118, "mean_from_the_stack_with_no_layer": -0.644}, "r2SCAN": {"vacuum_step_hafnia_less_silica_eV": -0.307, "slab_gap_eV": 3.276, "highest_filled_state_shares": {"O": 0.94, "Si": 0.0, "Hf": 0.04, "Ra": 0.01, "Ge": 0.0}, "lowest_empty_state_shares": {"O": 0.64, "Si": 0.09, "Hf": 0.04, "Ra": 0.09, "Ge": 0.13}, "threshold_shift_V": -1.11, "largest_force_left_eV_per_angstrom": 0.076, "dopants": {"Ge": {"effective_coordination_number": 4.07, "oxygen_bond_angstrom": 1.769, "share_of_its_oxygens_on_Si": 0.5, "share_of_its_oxygens_on_Hf": 0.21}, "Ra": {"effective_coordination_number": 5.57, "oxygen_bond_angstrom": 2.794, "share_of_its_oxygens_on_Si": 0.4, "share_of_its_oxygens_on_Hf": 0.6}}, "Si_O_Si_bridges": 42, "oxygens_on_one_Si": 12, "O_O_bonds": 0}, "structure_from_the_learned_potentials": {"cell_angstrom": [10.5, 10.5, 30.0], "elements": "O O O O O O Si O O O O O Si Si O O Si O O Si O O Si Si O O O Si O Si Si O O O O O Si O O O Si O O Si Si Si O Si Si Si Si Si O O Si Si O O O O O Si O O Si O O O O O O O Hf O Hf Hf O Hf Hf Hf O Hf O O O O O O O Hf Hf O Hf Hf O O O O Hf O O O Hf O O O O Hf O O O O O Hf O O O Hf Hf Hf O Hf O O O Hf Hf O O O O O O O O O O Hf Hf O O O Hf O Ra O Ge Ge Ra O Ge O O O Ra O O O Ra Ge O O O O", "tags": "11011101000011110100001111110101011001101010001011111001111110011000000121112121222212212121211121221121211211122111211112222122112212222121112211111111111111111111", "positions_angstrom": [[6.182, 2.723, 11.495], [0.857, 0.895, 11.88], [5.738, 10.232, 6.5], [4.711, 6.202, 11.677], [1.743, 7.115, 12.253], [7.116, 0.288, 11.046], [6.43, 6.566, 7.729], [1.943, 5.116, 10.605], [1.25, 0.537, 7.614], [0.655, 1.933, 5.493], [3.642, 8.702, 6.939], [6.142, 5.999, 9.25], [5.0, 3.435, 14.784], [5.156, 6.943, 10.252], [10.053, 1.348, 9.315], [3.53, 3.247, 11.535], [0.728, 7.141, 8.13], [2.272, 1.853, 9.621], [9.621, 7.134, 5.583], [8.644, 1.46, 8.468], [10.139, 5.967, 7.887], [3.02, 0.403, 5.821], [4.098, 5.882, 13.182], [9.449, 7.774, 11.607], [6.934, 9.106, 12.964], [8.706, 2.236, 11.924], [10.036, 6.337, 11.132], [2.238, 4.131, 11.863], [0.461, 9.756, 5.388], [6.965, 9.208, 11.328], [0.999, 1.764, 8.65], [5.058, 4.905, 14.088], [2.16, 6.698, 7.477], [1.163, 7.46, 9.64], [4.898, 2.262, 13.609], [4.944, 6.432, 7.014], [1.363, 0.512, 5.997], [7.711, 2.352, 9.447], [8.884, 7.322, 13.054], [7.773, 0.113, 8.242], [3.302, 0.585, 9.834], [8.379, 9.39, 6.071], [6.39, 3.302, 15.677], [7.14, 9.61, 7.128], [4.124, 10.233, 6.878], [3.674, 7.267, 7.649], [4.334, 0.921, 11.078], [10.28, 2.947, 6.478], [1.146, 6.482, 10.902], [7.726, 8.042, 13.96], [1.38, 9.884, 11.759], [7.45, 1.882, 10.961], [0.786, 3.542, 12.21], [0.056, 8.493, 7.534], [9.87, 8.713, 6.081], [4.709, 2.25, 11.953], [0.029, 8.978, 11.655], [2.189, 9.512, 13.126], [3.682, 7.215, 14.072], [6.818, 6.952, 14.631], [8.231, 8.372, 10.745], [9.252, 5.818, 6.531], [8.962, 2.128, 7.016], [5.711, 8.413, 10.717], [6.577, 3.865, 17.285], [9.746, 4.379, 5.887], [3.961, 7.389, 9.245], [6.796, 8.162, 7.792], [7.65, 5.815, 6.936], [4.055, 0.388, 8.372], [0.745, 3.134, 7.794], [2.367, 9.881, 10.443], [5.223, 6.682, 23.082], [7.258, 4.845, 19.866], [5.008, 0.404, 19.098], [8.758, 6.001, 18.816], [5.223, 2.798, 24.555], [7.004, 8.556, 20.532], [3.473, 4.094, 24.185], [1.759, 0.388, 19.133], [1.723, 2.799, 24.558], [6.974, 9.345, 24.183], [10.473, 0.316, 22.797], [6.973, 2.845, 22.601], [6.937, 10.375, 19.311], [5.226, 8.05, 24.553], [5.223, 10.491, 24.607], [1.716, 9.434, 20.577], [3.471, 2.844, 22.6], [9.911, 8.847, 16.564], [3.473, 9.345, 24.183], [8.724, 6.966, 20.838], [6.971, 4.094, 24.185], [0.045, 2.995, 20.431], [6.539, 2.59, 18.355], [1.819, 4.045, 20.124], [3.473, 0.317, 22.793], [0.501, 3.366, 16.214], [8.721, 6.681, 23.083], [10.477, 8.095, 22.597], [0.019, 1.578, 19.006], [8.596, 1.944, 20.735], [10.474, 9.342, 24.184], [9.127, 7.027, 16.954], [3.474, 5.567, 22.796], [3.434, 9.648, 18.739], [5.276, 1.65, 20.864], [1.723, 6.681, 23.081], [0.107, 6.832, 18.958], [6.879, 7.318, 18.9], [1.72, 1.586, 20.953], [8.724, 8.05, 24.554], [8.723, 10.491, 24.612], [6.837, 2.999, 20.424], [4.925, 4.169, 20.448], [3.818, 6.899, 18.85], [10.474, 2.842, 22.603], [8.949, 0.241, 19.065], [0.125, 8.092, 20.449], [3.366, 2.95, 20.582], [10.38, 0.244, 15.855], [5.224, 1.431, 23.082], [3.474, 8.094, 22.598], [1.723, 5.24, 24.608], [5.223, 5.241, 24.61], [5.446, 5.815, 19.459], [1.723, 1.431, 23.085], [8.724, 2.8, 24.558], [8.935, 9.455, 20.562], [8.383, 9.948, 17.332], [8.72, 5.24, 24.611], [6.972, 5.567, 22.795], [1.803, 6.953, 21.013], [6.977, 8.095, 22.597], [1.723, 8.049, 24.552], [6.976, 0.319, 22.795], [1.724, 10.49, 24.61], [3.406, 8.209, 20.407], [10.472, 4.095, 24.187], [5.098, 9.435, 20.575], [5.276, 7.013, 21.042], [9.784, 4.346, 19.311], [8.725, 1.432, 23.086], [10.471, 5.567, 22.797], [1.815, 5.137, 17.782], [8.553, 8.961, 14.972], [2.023, 7.913, 13.819], [10.349, 2.114, 12.515], [9.285, 5.112, 14.978], [1.95, 1.211, 17.169], [0.777, 1.734, 15.646], [3.464, 1.76, 19.014], [2.317, 1.369, 14.741], [4.796, 0.526, 16.753], [7.795, 0.915, 15.177], [0.976, 7.759, 15.181], [0.169, 9.519, 18.501], [3.865, 3.148, 15.902], [5.475, 7.848, 16.586], [3.397, 1.41, 16.174], [10.012, 2.129, 14.196], [2.736, 4.978, 13.153], [5.391, 4.952, 17.557], [7.98, 4.639, 17.237]]}, "structure_after_r2SCAN": {"cell_angstrom": [10.5, 10.5, 30.0], "elements": "O O O O O O Si O O O O O Si Si O O Si O O Si O O Si Si O O O Si O Si Si O O O O O Si O O O Si O O Si Si Si O Si Si Si Si Si O O Si Si O O O O O Si O O Si O O O O O O O Hf O Hf Hf O Hf Hf Hf O Hf O O O O O O O Hf Hf O Hf Hf O O O O Hf O O O Hf O O O O Hf O O O O O Hf O O O Hf Hf Hf O Hf O O O Hf Hf O O O O O O O O O O Hf Hf O O O Hf O Ra O Ge Ge Ra O Ge O O O Ra O O O Ra Ge O O O O", "tags": "11011101000011110100001111110101011001101010001011111001111110011000000121112121222212212121211121221121211211122111211112222122112212222121112211111111111111111111", "positions_angstrom": [[6.14, 2.768, 11.359], [0.796, 0.895, 11.845], [5.738, 10.232, 6.5], [4.708, 6.207, 11.624], [1.696, 7.083, 12.245], [7.069, 0.326, 10.927], [6.43, 6.566, 7.729], [1.967, 5.142, 10.563], [1.25, 0.537, 7.614], [0.655, 1.933, 5.493], [3.642, 8.702, 6.939], [6.142, 5.999, 9.25], [5.104, 3.466, 14.686], [5.167, 6.957, 10.24], [10.053, 1.336, 9.3], [3.522, 3.247, 11.505], [0.728, 7.141, 8.13], [2.278, 1.864, 9.6], [9.621, 7.134, 5.583], [8.644, 1.46, 8.468], [10.139, 5.967, 7.887], [3.02, 0.403, 5.821], [4.126, 5.883, 13.13], [9.412, 7.769, 11.549], [6.989, 9.19, 12.893], [8.669, 2.221, 11.87], [10.021, 6.356, 11.02], [2.24, 4.145, 11.826], [0.461, 9.756, 5.388], [6.982, 9.25, 11.266], [0.999, 1.764, 8.65], [5.134, 4.899, 13.934], [2.16, 6.698, 7.477], [1.183, 7.49, 9.621], [5.006, 2.252, 13.538], [4.944, 6.432, 7.014], [1.363, 0.512, 5.997], [7.718, 2.399, 9.387], [8.767, 7.246, 12.934], [7.773, 0.113, 8.242], [3.29, 0.584, 9.832], [8.379, 9.39, 6.071], [6.522, 3.356, 15.518], [7.14, 9.61, 7.128], [4.124, 10.233, 6.878], [3.674, 7.267, 7.649], [4.316, 0.915, 11.066], [10.28, 2.947, 6.478], [1.138, 6.488, 10.871], [7.728, 8.078, 13.904], [1.345, 9.895, 11.735], [7.42, 1.916, 10.895], [0.767, 3.562, 12.085], [0.056, 8.493, 7.534], [9.87, 8.713, 6.081], [4.709, 2.261, 11.909], [0.012, 8.959, 11.674], [2.224, 9.513, 13.049], [3.718, 7.22, 14.005], [6.73, 7.117, 14.622], [8.252, 8.436, 10.651], [9.252, 5.818, 6.531], [8.962, 2.128, 7.016], [5.73, 8.424, 10.678], [6.67, 3.94, 17.117], [9.746, 4.379, 5.887], [3.961, 7.389, 9.245], [6.796, 8.162, 7.792], [7.65, 5.815, 6.936], [4.055, 0.388, 8.372], [0.745, 3.134, 7.794], [2.32, 9.897, 10.404], [5.329, 6.851, 22.858], [7.364, 4.988, 19.666], [5.137, 0.538, 18.958], [8.842, 6.142, 18.581], [5.328, 2.967, 24.331], [7.116, 8.68, 20.301], [3.578, 4.263, 23.961], [1.876, 0.517, 18.932], [1.829, 2.968, 24.334], [7.08, 9.514, 23.959], [10.579, 0.484, 22.573], [7.078, 3.013, 22.377], [7.044, 10.478, 19.1], [5.331, 8.219, 24.329], [5.328, 10.659, 24.383], [1.838, 9.586, 20.373], [3.577, 3.012, 22.376], [9.987, 8.916, 16.415], [3.579, 9.514, 23.959], [8.809, 7.131, 20.622], [7.076, 4.263, 23.961], [0.182, 3.16, 20.189], [6.632, 2.666, 18.192], [1.948, 4.175, 19.844], [3.579, 0.485, 22.57], [0.639, 3.376, 16.126], [8.827, 6.849, 22.859], [10.582, 8.264, 22.373], [0.149, 1.726, 18.788], [8.709, 2.097, 20.515], [10.579, 9.511, 23.96], [9.24, 7.059, 16.726], [3.58, 5.736, 22.572], [3.576, 9.764, 18.546], [5.38, 1.795, 20.662], [1.828, 6.849, 22.857], [0.18, 7.037, 18.729], [6.962, 7.453, 18.661], [1.848, 1.743, 20.739], [8.829, 8.218, 24.33], [8.828, 10.66, 24.388], [6.944, 3.167, 20.231], [5.046, 4.316, 20.245], [3.904, 7.019, 18.632], [10.58, 3.011, 22.379], [9.054, 0.402, 18.871], [0.224, 8.262, 20.227], [3.479, 3.098, 20.339], [10.527, 0.23, 15.578], [5.33, 1.6, 22.859], [3.58, 8.262, 22.374], [1.828, 5.409, 24.384], [5.328, 5.409, 24.386], [5.549, 5.956, 19.214], [1.829, 1.599, 22.861], [8.83, 2.969, 24.334], [9.032, 9.618, 20.362], [8.504, 10.09, 17.144], [8.825, 5.409, 24.387], [7.077, 5.735, 22.572], [1.902, 7.112, 20.792], [7.082, 8.264, 22.374], [1.828, 8.218, 24.328], [7.081, 0.487, 22.571], [1.83, 10.659, 24.387], [3.516, 8.334, 20.192], [10.578, 4.263, 23.963], [5.207, 9.586, 20.413], [5.378, 7.154, 20.813], [9.91, 4.522, 19.112], [8.831, 1.601, 22.862], [10.576, 5.736, 22.573], [1.852, 5.343, 17.502], [8.694, 8.981, 14.795], [2.07, 7.922, 13.755], [10.323, 2.152, 12.469], [9.311, 5.108, 14.866], [2.08, 1.122, 16.925], [0.853, 1.768, 15.503], [3.584, 1.885, 18.777], [2.382, 1.516, 14.507], [4.909, 0.552, 16.413], [7.762, 0.898, 14.984], [1.115, 7.76, 15.167], [0.262, 9.676, 18.336], [3.962, 3.199, 15.79], [5.219, 8.164, 16.445], [3.488, 1.453, 15.923], [9.99, 2.258, 14.133], [2.752, 4.984, 13.116], [5.477, 5.01, 17.37], [8.084, 4.684, 17.102]]}, "run_times": ["melt and quench of 2 cells with the learned potential PET-MAD, 64 runs (164 atoms): 2,034 to 4,594 s each on 4 vCPUs (AMD EPYC, Intel Xeon).", "r²SCAN relaxation, 128 runs (164 atoms): 271 to 3,019 s each on 16 vCPUs (AMD EPYC, Intel Xeon).", "HSE06 single point, 4 runs (164 atoms): 438 to 837 s each on 16 vCPUs (AMD EPYC, Intel Xeon)."]}